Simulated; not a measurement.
{"formula": "Sc2ZrAl2", "space_group": "Cmcm", "property": "plasma frequency and Fermi velocity", "method": {"name": "r²SCAN", "program": "The DFT code and BoltzTraP2 26.3.1", "known_error": "In our tests on 28 metals, its plasma frequencies missed the measured ones by 13% in the median and were mostly too high, most of all in the magnets Fe and FeSn, at 1.7 and 2.6 times the measured."}, "notes": ["BoltzTraP2 interpolated the bands from 7989 irreducible k-points. The sums over the Fermi surface are at 300 K, without spin–orbit coupling. The plasma frequency is Drude's, unscreened. All electrons are taken to have one mean free path λ, which isn't calculated. Correlations that make electrons heavier are left out.", "These are the figures of the magnetic order that is given, and can change much with that order."], "caution": "The crystal's structure or ground state is in some doubt; see the notes after the results.", "values": {"plasma_frequency_eV": 1.67, "rms_fermi_velocity_1e5_m_per_s": 2.93, "resistivity_times_mean_free_path_1e-16_ohm_m2": 56.4, "lowest_plasma_frequency_eV": 0.91, "highest_plasma_frequency_eV": 2.1, "resistivity_times_mean_free_path_along_best_axis_1e-16_ohm_m2": 40.6, "resistivity_times_mean_free_path_along_worst_axis_1e-16_ohm_m2": 170}, "structure": {"cell": {"a": 4.048, "b": 22.882, "c": 4.365}, "sites": [["Sc", "4c", 0, 0.0477, 0.25], ["Sc", "4c", 0, 0.2445, 0.25], ["Zr", "4c", 0, 0.8571, 0.25], ["Al", "4c", 0, 0.4525, 0.25], ["Al", "4c", 0, 0.6484, 0.25]], "relaxed_in": "r²SCAN", "starting_structure": "a calculated one from the Alexandria database"}, "ground_state": {"method": "r²SCAN", "program": "dft", "energy_above_hull_meV_per_atom": 51, "magnetic_order": "antiferromagnetic"}, "notes_on_the_results": {"notes": ["The plasma frequency is 2.10 eV along c, 1.78 along a and 0.91 along b, with a root mean square of 1.67. On their own k-mesh, these sums have 0.25 states per eV and atom at the Fermi level.", "The resistivity times λ is 40.6 × 10⁻¹⁶ Ω m² along c, 44.2 along a and 170 along b, with a harmonic mean of 56.4.", "The remaining notes are on the crystal's structure and ground state.", "Only some starts reach its moments, and DFT often gives such a metal moments that the real one lacks, so this one's may not be real.", "In its magnetic order, a distortion shifts atoms by up to 0.01 Å, which is averaged out in the structure that is given."]}, "run_times": {"this_property": ["r²SCAN single point with band energies, 29 runs (20 atoms, 240 k-points, spin-polarised): from 51 s (bands at 157 k-points) to 1.9 min (bands at 576 k-points) on 16 vCPUs (AMD EPYC), summing to 46 min.", "BoltzTraP2, band interpolation and Boltzmann transport, 5 runs (20 atoms): from 3 s (26 bands, 64 irreducible k-points) to 40 s (28 bands, 2,831 irreducible k-points) on 4 vCPUs (Intel Xeon), summing to 61 s.", "BoltzTraP2, band interpolation and Boltzmann transport (20 atoms, 28 bands, 7,989 irreducible k-points): 3.8 min on 32 vCPUs (AMD EPYC).", "Together these used 14 vCPU-hours."]}}